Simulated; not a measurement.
{"formula": "Y3Ge4", "space_group": "Cmcm", "property": "Raman spectrum", "method": {"name": "harmonic modes at Γ, from force constants by perturbation theory in r²SCAN", "program": "The DFT code, with our own scripts for the modes and their symmetries", "known_error": "In our tests on 8 metals, half of 23 measured Raman lines were met within 2.1%, but three were 13 to 15% off."}, "notes": ["Only a few kinds of bond are examined in naming a mode's motion, so it may also stretch others.", "The lines' areas aren't calculated.", "The k-points can move a metal's low modes far: in our tests a denser mesh raised one by half in one metal, and made a large imaginary one real in another.", "Wavevectors q are in the reciprocal axes of the conventional cell."], "caution": "Some of these results are doubtful; see the notes after them.", "values": {"lines_allowed_by_symmetry": 18, "strongest_line_cm-1": null, "strongest_line_percent_of_area": null, "strongest_line_efficiency_1e-9_per_cm_per_sr": null, "total_efficiency_1e-9_per_cm_per_sr": null, "lines": [{"frequency_cm-1": 61, "symmetry": "Ag", "kinetic_energy_and_motion": "Y 56%, Ge 44%"}, {"frequency_cm-1": 70, "symmetry": "B1g", "kinetic_energy_and_motion": "Y 50%, Ge 50%"}, {"frequency_cm-1": 97, "symmetry": "B3g", "kinetic_energy_and_motion": "Y 61%, Ge 39%"}, {"frequency_cm-1": 110, "symmetry": "B3g", "kinetic_energy_and_motion": "Y 50%, Ge 50%"}, {"frequency_cm-1": 113, "symmetry": "B1g", "kinetic_energy_and_motion": "Ge 78%, Y 22%"}, {"frequency_cm-1": 119, "symmetry": "B2g", "kinetic_energy_and_motion": "Y 55%, Ge 45%"}, {"frequency_cm-1": 133, "symmetry": "Ag", "kinetic_energy_and_motion": "Y 63%, Ge 37%"}, {"frequency_cm-1": 137, "symmetry": "B3g", "kinetic_energy_and_motion": "Y 68%, Ge 32%"}, {"frequency_cm-1": 138, "symmetry": "Ag", "kinetic_energy_and_motion": "Y 71%, Ge 29%"}, {"frequency_cm-1": 151, "symmetry": "B3g", "kinetic_energy_and_motion": "Y 56%, Ge 44%"}, {"frequency_cm-1": 157, "symmetry": "B1g", "kinetic_energy_and_motion": "Y 78%, Ge 22%"}, {"frequency_cm-1": 158, "symmetry": "B2g", "kinetic_energy_and_motion": "Ge 55%, Y 45%"}, {"frequency_cm-1": 180, "symmetry": "Ag", "kinetic_energy_and_motion": "Y 53%, Ge 47%"}, {"frequency_cm-1": 181, "symmetry": "B1g", "kinetic_energy_and_motion": "Y 50%, Ge 50%"}, {"frequency_cm-1": 195, "symmetry": "Ag", "kinetic_energy_and_motion": "Ge 72%, Y 28%"}, {"frequency_cm-1": 196, "symmetry": "B3g", "kinetic_energy_and_motion": "Ge 61%, Y 39%"}, {"frequency_cm-1": 221, "symmetry": "Ag", "kinetic_energy_and_motion": "Ge 71%, Y 29%; stretches Ge–Ge"}, {"frequency_cm-1": 222, "symmetry": "B3g", "kinetic_energy_and_motion": "Ge 75%, Y 25%; stretches Ge–Ge"}], "optical_modes_by_where_symmetry_allows_them": {"Raman": "6Ag + 4B1g + 2B2g + 6B3g", "infrared": "7B1u + 7B2u + 4B3u", "neither Raman nor infrared": "3Au"}}, "structure": {"cell": {"a": 4.076, "b": 10.673, "c": 14.266}, "sites": [["Y", "4c", 0, 0.0459, 0.25], ["Y", "8f", 0, 0.3308, 0.0966], ["Ge", "4a", 0, 0, 0], ["Ge", "4c", 0, 0.7729, 0.25], ["Ge", "8f", 0, 0.3797, 0.6091]], "relaxed_in": "r²SCAN", "starting_structure": "a calculated one from the Materials Project"}, "ground_state": {"method": "r²SCAN", "program": "dft", "energy_above_hull_meV_per_atom": 1, "magnetic_order": "none"}, "notes_on_the_results": {"notes": ["In r²SCAN the crystal has no gap, so any laser would be in resonance.", "Its harmonic spectrum, by frozen waves, has a mode of 48i cm⁻¹ at q = (1/2, 0, 0), so the crystal may distort at 0 K, and all of this is for the undistorted structure."]}, "run_times": {"this_property": ["r²SCAN DFPT Γ-point phonons with their ground state (14 atoms, 288 k-points): 26 min on 16 vCPUs (AMD EPYC)."]}}